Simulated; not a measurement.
{"formula": "Ti3Al0.5Ga0.5", "space_group": "P6_3/mmc", "property": "random alloy", "of": {"alloy": "Ti3Al1-xGax", "x": 0.5}, "method": {"name": "r²SCAN on a special quasirandom cell of 64 atoms, at 0 K and without the entropy of mixing", "program": "The DFT code, and icet 4.0 for the arrangement", "known_error": "We have no test on such alloys, and in our tests on eight alloys of two metals, the mixing energy missed the measured or fitted one by 17 meV per atom on average, and by 48 in Cu–Au."}, "notes": ["Neither end member was found to have moments, and the cell was calculated without spin.", "The distances are means over each shared site's 12 nearest atoms.", "The formation energy is relative to ω-Ti (lower in r²SCAN than its usual form), fcc Al and α-Ga."], "values": {"mixing_energy_meV_per_atom": 0.8, "interaction_parameter_eV_per_shared_site": 0.013, "formation_energy_eV_per_atom": -0.32, "density_g_per_cm3": 4.87, "volume_Å3_per_atom": 16.36, "volume_above_vegards_law_percent": 0.0, "mean_nearest_neighbour_distances_Å": {"Ti–Al": 2.84, "Ti–Ga": 2.84}}, "structure": {"cell": {"a": 5.717, "c": 4.624}, "sites": [["Ti", "6h", 0.8296, 0.6592, 0.25], [{"Al": 0.5, "Ga": 0.5}, "2c", "1/3", "2/3", 0.25]], "relaxed_in": "r²SCAN", "starting_structure": "one between the relaxed Ti3Al and Ti3Ga, both begun in the structure of Ti3Al, which is a calculated one from the Materials Project"}, "ground_state": {"method": "r²SCAN", "program": "dft", "energy_above_hull_meV_per_atom": 1}, "notes_on_the_results": {"notes": ["The mixing energy takes the end members on the cell's own k-points, and would be 0.7 meV per atom with them on their usual meshes. In our tests on small cells of metals, the k-points left errors of up to 4 meV per atom in the mixing energy.", "The structure is the supercell's average, in Ti3Al's symmetry, and the atoms lie up to 0.01 Å from its sites. A learned potential took the relaxation's first steps, and DFT finished it.", "Another structure of this formula, one from OQMD in space group P-6m2, is level with the crystal, and has nearly the same volume."]}, "run_times": {"this_property": ["r²SCAN single point, 5 runs (8 atoms): from 6 s (288 k-points, light settings) to 14 s (288 k-points, spin-polarised, light settings) on 4 vCPUs (AMD EPYC), summing to 48 s.", "r²SCAN relaxation (8 atoms, 392 k-points, 5 steps): 15 s on 4 vCPUs (AMD EPYC).", "r²SCAN single point with band energies (8 atoms, 441 k-points, bands at 152 k-points): 14 s on 4 vCPUs (AMD EPYC).", "The learned potential PET-MAD, first guess at the structure, which DFT may not use (8 atoms): 9 s on 4 vCPUs (AMD EPYC).", "r²SCAN single point, 7 runs (8 atoms): from 8 s (288 k-points, light settings) to 2.0 min (960 k-points) on 4 vCPUs (Intel Xeon), summing to 5.0 min.", "r²SCAN single point (64 atoms, 120 k-points): 6.0 min on 16 vCPUs (Intel Xeon).", "r²SCAN relaxation (8 atoms, 392 k-points, 5 steps): 19 s on 4 vCPUs (Intel Xeon).", "r²SCAN relaxation (64 atoms, 4×4×4 k-mesh, 4 steps): 8.1 min on 16 vCPUs (Intel Xeon).", "r²SCAN single point with band energies (8 atoms, 441 k-points, bands at 152 k-points): 16 s on 4 vCPUs (Intel Xeon).", "The learned potential PET-MAD, relaxations of the shaken end members, with the choice of their supercell (64 atoms): 39 s on 4 vCPUs (AMD EPYC).", "icet and the learned potential PET-MAD, search for a special quasirandom structure, and its relaxation to start DFT from (64 atoms): 26 s on 4 vCPUs (AMD EPYC).", "Together these used 4.3 vCPU-hours.", "Its runs, timed or not, include those on its pure end members."]}}